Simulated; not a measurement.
{"formula": "Pd4Pt2Ag", "space_group": "R-3m", "property": "Bader charges", "method": {"name": "r²SCAN, with Bader's analysis of the density", "program": "our DFT code", "known_error": "In our tests on over 100 crystals, our DFT code's and VASP's mean charges of an element differed by 0.01 e in the median, and by about 0.3 e at most, in perchlorates, where our DFT code's match a calculation with all the electrons."}, "notes": ["Sites are numbered by element in the order of the structure's list, and are given only where an element's atoms differ by 0.05 e or more.", "A Bader charge is not an oxidation state: in a salt it's usually smaller, and in an alloy it also counts how the atoms share the space.", "Our own script averages the atoms' charges, and gives any maximum of the density on a bond between two like atoms of a non-metal or metalloid to those atoms.", "Electrons between the atoms, as in an electride, count as an atom's unless the density has a maximum there.", "The values leave out spin–orbit coupling."], "caution": "The crystal's structure or ground state is in some doubt; see the notes after the results.", "values": {"mean_charges_e": {"Pd": 0.02, "Pt": -0.1, "Ag": 0.11}, "charges_of_unlike_sites_e": {"Pd1": 0.06, "Pd2": -0.01}, "mean_basin_volumes_Å3": {"Pd": 14.9, "Pt": 16.2, "Ag": 15.2}}, "structure": {"cell": {"a": 2.774, "c": 48.192}, "sites": [["Pd", "6c", 0, 0, 0.1435], ["Pd", "6c", 0, 0, 0.2847], ["Pt", "6c", 0, 0, 0.4295], ["Ag", "3a", 0, 0, 0]], "relaxed_in": "r²SCAN", "starting_structure": "a calculated one from the Alexandria database"}, "ground_state": {"method": "r²SCAN", "program": "our DFT code", "energy_above_hull_meV_per_atom": 22, "magnetic_order": "ferromagnetic", "kind_of_order_is_decided_in_this_method": false}, "notes_on_the_results": {"notes": ["The remaining notes are on the crystal's structure and ground state.", "The magnetic order is undecided, since the lowest states are too close to rank with confidence. DFT often gives a metal weak moments that the real one lacks, so this one's may not be real.", "Spin–orbit coupling takes the ground state's largest spin moment from 0.46 to 0.21 μB."]}, "run_times": {"this_property": ["Our DFT code, r²SCAN single point with Bader charges (7 atoms, 1,058 k-points, spin-polarised): 26 s on 16 vCPUs (AMD EPYC)."]}}